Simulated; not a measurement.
{"formula": "Y2Zn5In", "space_group": "Cmcm", "property": "electric field gradients and quadrupole couplings", "method": {"name": "r²SCAN", "program": "dft", "known_error": "In our tests on 74 crystals, 83 quadrupole couplings of various elements lay typically 10% from the measured ones, and within 25% four times in five, though small ones can be far off."}, "notes": ["The gradients are for atoms at rest. Vzz is the tensor's principal value of largest size. A coupling is the size of eQVzz/h, for the isotope's tabulated quadrupole moment Q (Stone, IAEA, INDC(NDS)-0833, 2021). A site's number counts its element's sites in the structure's order.", "Spin–orbit coupling is left out, which can move the gradients at and beside In. In our tests it moved some heavy elements' by next to nothing, and Bi's in Bi₂Se₃ by over half."], "caution": "Some of these results are doubtful; see the notes after them.", "structure": {"cell": {"a": 4.313, "b": 16.079, "c": 9}, "sites": [["Y", "4a", 0, 0, 0], ["Y", "4c", 0, 0.202, 0.25], ["Zn", "4c", 0, 0.3911, 0.25], ["Zn", "8f", 0, 0.1876, 0.6092], ["Zn", "8f", 0, 0.3463, 0.5162], ["In", "4c", 0, 0.5532, 0.25]], "relaxed_in": "r²SCAN", "starting_structure": "a calculated one from the Alexandria database"}, "values": {"sites": {"Y1": {"Vzz_1e21_V_per_m2": -5.16, "asymmetry": 0.58}, "Y2": {"Vzz_1e21_V_per_m2": 2.95, "asymmetry": 0.32}, "Zn1": {"Vzz_1e21_V_per_m2": 3.53, "asymmetry": 0.26, "isotope": "67Zn", "quadrupole_coupling_size_MHz": 10.4, "highest_NQR_line_MHz": 3.09}, "Zn2": {"Vzz_1e21_V_per_m2": 3.96, "asymmetry": 0.4, "isotope": "67Zn", "quadrupole_coupling_size_MHz": 11.7, "highest_NQR_line_MHz": 3.41}, "Zn3": {"Vzz_1e21_V_per_m2": 3.35, "asymmetry": 0.15, "isotope": "67Zn", "quadrupole_coupling_size_MHz": 9.89, "highest_NQR_line_MHz": 2.95}, "In": {"Vzz_1e21_V_per_m2": -0.58, "asymmetry": 0.58, "Vzz_axis": "along c", "isotope": "115In", "quadrupole_coupling_size_MHz": 10.9, "highest_NQR_line_MHz": 1.77}}}, "ground_state": {"method": "r²SCAN", "program": "dft", "energy_above_hull_meV_per_atom": 23, "magnetic_order": "none"}, "notes_on_the_results": {"notes": ["At In, a coarser mesh of k-points changes the gradient by 6%.", "By Löwdin's projections, In's p orbital along the axis of Vzz holds 1.07 electrons, and the two across it 1.06 each on average. These counts move charge from anions to cations, so they compare only between sites with like neighbours, and to about 0.03 electron. In our tests an imbalance of under 0.2 electron followed the gradient poorly.", "At Y1, Y2, Zn1, Zn2 and Zn3, a coarser mesh of k-points may change the gradient by up to a quarter, or by 0.04 × 10²¹ V/m² where it is small."]}, "run_times": {"this_property": ["r²SCAN single point with electric field gradients, 2 runs (16 atoms): 22 s (270 k-points) and 26 s (600 k-points) on 16 vCPUs (AMD EPYC).", "r²SCAN single point (16 atoms, 270 k-points): 25 s on 16 vCPUs (AMD EPYC).", "Together these used 19 vCPU-minutes."]}}